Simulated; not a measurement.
{"formula": "TiOsP", "space_group": "P-62m", "property": "electron–phonon coupling and superconductivity", "method": {"name": "An attempt at harmonic phonons and their coupling to the electrons by linear response in r²SCAN, without spin–orbit coupling, and then at the isotropic Eliashberg equations, with an assumed μ* of 0.13, the conventional value (arXiv:cond-mat/9604124), which we take at the phonons' root mean square energy", "program": "dft", "known_error": "In our tests, several metals that have been made had an imaginary phonon in PBEsol, and of the 48 that didn't, three had one in r²SCAN."}, "notes": ["The DFT code relaxed the crystal again in r²SCAN, where its volume is the same. Linear response gave its harmonic phonons and their coupling to the electrons, on a mesh that stands for a supercell 12 Å wide. The electrons' smearing of 0.4 eV, with which the phonons were calculated, can hide a weak charge-density wave. For the sums over the Fermi surface, the phonons and their coupling were interpolated onto a much denser mesh.", "The remaining notes are on the crystal's structure and ground state.", "A real form can lie above another if it is made at high pressure or temperature. DFT can also misrank two forms, as r²SCAN puts rutile above anatase, and hcp Co above bcc."], "caution": "Some of these results are doubtful; see the notes after them.", "values": {"electron_phonon_coupling_lambda": null, "superconducting_temperature_K": null}, "structure": {"cell": {"a": 6.231, "c": 3.702}, "sites": [["Ti", "3f", 0.417, 0, 0], ["Os", "3g", 0.7473, 0, 0.5], ["P", "1a", 0, 0, 0], ["P", "2d", "1/3", "2/3", 0.5]], "relaxed_in": "r²SCAN", "starting_structure": "a calculated one from the Materials Project"}, "ground_state": {"method": "r²SCAN", "program": "dft", "energy_above_hull_meV_per_atom": 19, "magnetic_order": "none"}, "notes_on_the_results": {"notes": ["No value is given. In r²SCAN it has an imaginary harmonic phonon, of 1.9i meV at q = (0.33, 0.33, 0) in the reciprocal axes of the cell that is given, which is small enough to be an error of the meshes or the functional. Over the two modes of that frequency, Os has 94% of the atoms' mean square displacement. That displacement is 100% along c. Of the mean square motion between Os and its nearest neighbours (P), 25% is along the bonds and the rest across them. There were 4 runs, in which the phonons' mesh, the k-points and the Fermi surface's mesh stood for supercells of the following widths. At 11, 33 and 89 Å, a calculated phonon was imaginary, at 0.8i meV. At 11, 44 and 89 Å, some phonons came out imaginary between the calculated wavevectors. At 12, 50 and 87 Å, some phonons came out imaginary between the calculated wavevectors, and λ was 4.58. At 15, 44 and 89 Å, a calculated phonon was imaginary, at 1.9i meV. The last run that gave numbers is the one at 12, 50 and 87 Å.", "The run's numbers follow all the same. They may be far off.", "Coupling: λ = 4.58, with 0.98 states per eV per atom at r²SCAN's Fermi level. The density of states is averaged over much less than 0.1 eV, and a mean over that range differs from it. The phonons that couple have a logarithmic mean of 3.4 meV and a root mean square of 12.2 meV, so λ⟨ω²⟩ = 679 meV². That product goes inversely as the mass of the atoms that move, so it weighs light atoms most, and compares the strength of scattering only between crystals of like masses. The highest phonon is 55.3 meV.", "Phonons under 2.9 meV give half of λ. Phonons this soft may be real, or too soft. In our test, r²SCAN gave Cd such phonons, and over twice its measured λ. By wavevector, the 9% of the zone that couples most strongly gives half. The three lowest of the 27 branches give 80%. By the atoms that move, Ti gives 0.43, Os gives 3.88 and P gives 0.27.", "Transition: the isotropic Eliashberg equations give 21.9 K with an assumed repulsion of μ* = 0.13 at the phonons' root mean square energy, 24.6 K with 0.10 and 19.3 K with 0.16. McMillan's formula gives 8.0 K, and Allen and Dynes's 14.3 K.", "The anisotropic equations, which let the gap vary over the Fermi surface as it can in a clean crystal, and follow the density of states away from the Fermi level, give 20.7 K. At a quarter of that temperature, the middle 90% of the states at the Fermi level have gaps of 4.47 to 5.47 meV, a spread of 20% of their mean.", "The coupling makes the electrons 1 + λ = 5.58 times as heavy, and with that their heat capacity over the temperature is γ = 38.62 mJ/(mol K²) per formula unit. The bands alone give a plasma energy of E = 2.8 eV and a Fermi speed of v = 0.21 × 10⁶ m/s, in the mean over directions. Without defects, the London penetration depth is then ħc√(1 + λ)/E = 164 nm. Mitrović's fit gives a superconducting gap of Δ = 5.24 meV for the isotropic transition, and so a coherence length of ħv/(πΔ(1 + λ)) = 1.5 nm.", "With an eighth of the points on the mesh for the Fermi surface, λ comes out 8% higher, and the transition 0.1 K higher. That is usually mostly the coarser mesh's own error, and no error bar. The density of states on the mesh for the Fermi surface is 4% above the converged one, so λ is probably about as much too high. The figure that is given for the states at the Fermi level is the converged one, and not the mesh's. These numbers are from the run at 12, 50 and 87 Å. The usual correction of the interpolated phonons, from a finer mesh of k-points, couldn't be had, so they are interpolated plainly, which can put λ a fifth or more off.", "Its λ is over 1.3, and one so large is often overstated. In our test, three compounds with one got about two to four times the λ that measurements give. The Fermi level lies on a narrow peak, where the density of states is 62% above its mean over about 0.2 eV either way. The smeared phonons don't feel that peak, and scattering would wash it out, so λ may be too high. Spin fluctuations are left out, and if they are strong here they would lower the transition, or remove it. Spin–orbit coupling is left out, which may matter with Os.", "The remaining notes are on the crystal's structure and ground state.", "The crystal lies 19 meV per atom above another structure of this formula, one built by analogy with a form of TiFeP, in space group Pnma."]}, "run_times": {"this_property": ["r²SCAN single point, 2 runs (9 atoms): 6 s (96 k-points) and 11 s (832 k-points) on 4 vCPUs (Intel Xeon).", "r²SCAN relaxation (9 atoms, 360 k-points, 2 steps): 15 s on 4 vCPUs (Intel Xeon).", "r²SCAN DFPT electron–phonon coupling with its ground state, Boltzmann resistivity and Eliashberg equations, completed despite an imaginary phonon, 3 runs (9 atoms): from 11 min (768 k-points, 12-point q-mesh, 6,144-point fine k- and q-mesh) to 14 min (972 k-points, 36-point q-mesh, 7,776-point fine k- and q-mesh) on 60 vCPUs (Intel Xeon), summing to 39 min.", "r²SCAN DFPT electron–phonon coupling with its ground state, Boltzmann resistivity and Eliashberg equations (9 atoms, 1,024 k-points, 16-point q-mesh, 5,488-point fine k- and q-mesh): 9.4 min on 60 vCPUs (Intel Xeon).", "Together these used 49 vCPU-hours."]}}